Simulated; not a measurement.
{"subject": "A step of wet etching: the Sc–O bond of ScCl₂(H₂O)–OSc(OH)₂(H₂O), attacked in water by HCl, with 3 further water molecules", "context": "The cluster is a free molecule that stands for one site of Sc₂O₃, with no lattice to hold it. A metal starts with at most four neighbours here, fewer than it has in many solids, and so may react far more easily than its film. Its levels include its uptake of water, which is taken to be fast, so they aren't like for like with a nonmetal's. It can take up only the case's own few waters, which it shares with any second metal, so it may still have too few. The etchant is met in hydrochloric acid and the SC-2 clean. Clusters and etchants are crossed systematically, so this needn't be a workable etch, and one step's rate isn't a film's etch rate.", "cluster_smiles": "[OH][Sc]([OH])(<-[OH2])[O:2][Sc:1](<-[OH2])([Cl])[Cl]", "etchant_smiles": "[ClH:3]", "numbered_atoms": "1 is the centre, 2 leaves it, and 3 or an atom like it attacks. Protons on N, O, S and halogens are free to move, so the names are of the starting forms.", "total_charge": 0, "method": {"search": "A learned potential (OrbMol-v2), with a correction for the solvent that we fitted to DFT, searched at random for the complexes, intermediates and saddles, with protons passing directly or by way of the other molecules. It kept only paths on which the named etchant breaks the named bond, though a water may bind the centre too, and which leave the cluster's other bonds whole. So an attack by another of the molecules, on another bond or on a capping group may be faster. It also left out structures with a further bridge to a metal, which can be much lower. Most of that search ran on a quicker network that we taught to copy the potential, which then refined the lowest. A second search tried more of the waters on each metal, and other ways of sharing them and their protons, at the minima and saddles of the likelier paths, and a third did so again at those that then seemed to decide the barrier. DFT converged those that seemed clearly lower, and ωB97M-V chose among them. B3LYP-D4 binds each of a metal's ligands about 10 kJ/mol more weakly than ωB97M-V. That, and its liking for H₃O⁺, were then allowed for in choosing those forms, the paths and the side wells. All structures are closed shells, so no path by way of radicals, or of the solid's own electrons and holes, was searched.", "structures_and_vibrations": "B3LYP-D4 in PySCF, in a C-PCM continuum of water with SMD's radii (but at least 2 Å for metals), then converged the lowest candidates, followed each saddle downhill to both its ends by relaxations in short steps, and gave the vibrations, by differences of its forces. Its basis is def2-SVP on H to F, and def2-TZVP on heavier atoms without the main groups' f functions, with diffuse functions on N, chalcogens and halogens. Every structure, vibration and energy here is from DFT or beyond. ", "energies": "Final energies are single points by PySCF, in the def2-TZVPD basis with density fitting, in SMD's continuum of water at 25 °C, with SMD18's radii for Br and I and at least 2 Å for each metal. Elements past Kr have def2's scalar-relativistic core potentials, and there is no other relativity, no spin–orbit coupling and no counterpoise correction. The second continuum is C-PCM, with 1.2 times the van der Waals radii (1.32 Å for H, and at least 2.4 Å for metals) and no surface tensions. The values in a vacuum are on the same structures. There most ions with two or more negative charges don't bind their last electrons, which only the basis holds in. CCSD(T) is a composite estimate of its basis limit in a vacuum, with ωB97M-V's solvation energy added: Hartree–Fock in quadruple zeta, MP2's correlation extrapolated from triple and quadruple zeta (both by PySCF), and Psi4's DLPNO-CCSD(T) less its local MP2 in triple zeta, with its normal cut-offs, but for a tight one on pairs and looser ones on triples. The bases are jun-cc-pV(n+d)Z for H, B to F and Al to Cl, cc-pwCVnZ for the d block, and aug-cc-pwCVnZ less its highest diffuse shell for the heavier p block, with core potentials from Cu on. The d block's outer cores and the heavier p block's d shells are correlated, and other cores are frozen. On 14 small reactions of ours, the local approximation was 0.014 eV (0.6% of their mean size) from canonical CCSD(T) on average, and at most 0.04 eV (3%), and bound every complex a little too weakly.", "charges_and_bond_orders": "Charges, Wiberg's bond orders (both in intrinsic atomic orbitals) and frontier levels are ωB97M-V's in SMD. Atoms are numbered by their lines in that point's own structure, and angles are in degrees.", "free_energies": "A free energy adds to each method's energy the zero-point and thermal terms of a rigid rotor and harmonic oscillator, with Grimme's free-rotor entropy for soft modes, at 1 mol/L. Each state is the lowest arrangement that was found for it, with no symmetry number or entropy of conformers, so values are for one bond. Changes of conformer and of hydrogen bonds, the moves of protons away from an intermediate's centre or within the reactants' and products' complexes, and a metal's uptake of water are all taken to be fast.", "barriers_and_rates": "The barrier is the largest rise in free energy along the path, from the separate reactants, their complex, or any intermediate that is reached before that rise's top. B3LYP-D4, with estimated thermal terms, judges which minima off the path are so reached. But where such a minimum seemed deep enough to raise the barrier, and its way in lay within about 30 kJ/mol of that top, ωB97M-V at 25 °C settles it for all methods. Every method's barrier is along the path that is lowest by ωB97M-V, which needn't be its own lowest. Rates are Eyring's, with no tunnelling or recrossing. The continuum is that of pure water at 25 °C at every temperature, which is a rough stand-in for a hot or concentrated bath, and its own entropy is counted in the energy. Bringing molecules together costs a gas's entropy here, so a barrier from the separate reactants probably grows too fast with temperature, by roughly 15 kJ/mol in 100 K, and these rates give no reliable activation energy."}, "known_errors": "These calculations missed their check against measurements, in every method. On 31 measured rates of molecules in water, ωB97M-V's barriers are 13 kJ/mol (17%) off on average, which is over a hundredfold in rate. It orders 49 of 53 clearly different pairs of molecules' rates rightly, but its differences are about as far off as the measured ones are large. Against 19 etch rates of Si, Ge and their compounds, each taken as one site's barrier, it's 27 kJ/mol (30%) off, and orders only 16 of 21 clear pairs rightly, so it doesn't predict selectivities. Its 22 activation energies are 30 kJ/mol (51%) too low on average. No molecule tested an oxidation, fluoride's attack on Si, or any bond of Si or Ge but Si–O, and nothing tested HfO₂, ZrO₂, a low-k film or any III–V compound but AlN. For metals, ωB97M-V's barriers are 15 kJ/mol (29%) too low on average for eight exchanges on dissolved Al and Ga. Against nine etch rates of metals' oxides they are 44 (54%) too low, and order only 8 of 14 clear pairs rightly. In our own tests, three new searches in place of the one, with an earlier and less thorough way of following them up, moved 102 barriers by 4 kJ/mol (6%) on average, 13 of them by over 10, and by at most 26. Converging and vibrating the structures again in a triple-zeta basis on every atom moved 21 smaller cases' barriers by 1.2 kJ/mol (1.4%) on average, and by at most 4. The forces leave out the grid's response. Adding it, on a finer grid, moved 34 structures' free energies by 0.3 kJ/mol on average (0.4% of a typical barrier), and by at most 3.", "separate_reactants": {"about": "The zero of every level is the cluster alone at 1 mol/L, and the etchant together with its waters at 1 mol/L, each in the continuum. That leaves out the coming together of Cl⁻ and H₃O⁺ from a dilute bath, whose free energy is +22 kJ/mol by ωB97M-V at 1 mol/L, from three waters round each. The cluster's form has OH(Sc) and OH(Sc)(Sc) in place of the named form's O(Sc)(Sc) and OH₂(Sc), since none was found that is clearly lower by ωB97M-V. Its metal has taken up no more water there, so the other levels include any that it then binds.", "cluster": {"centre": "Sc6", "centre's_charge": 1.25, "centre's_neighbours": [{"atoms": "Sc6–O5", "group": "OH(Sc), which leaves", "length_ang": 2.02, "bond_order": 0.55, "charge": -0.83, "hydrogen_bonds_accepted": 0}, {"atoms": "Sc6–O7", "group": "OH", "length_ang": 1.941, "bond_order": 0.75, "charge": -0.84, "hydrogen_bonds_accepted": 1, "angle_from_the_leaving_atom": 102}, {"atoms": "Sc6–Cl8", "group": "Cl", "length_ang": 2.382, "bond_order": 0.82, "charge": -0.51, "hydrogen_bonds_accepted": 0, "angle_from_the_leaving_atom": 112}, {"atoms": "Sc6–Cl9", "group": "Cl", "length_ang": 2.386, "bond_order": 0.81, "charge": -0.51, "hydrogen_bonds_accepted": 0, "angle_from_the_leaving_atom": 110}], "highest_filled_eV": -10.514, "lowest_empty_eV": 0.409}, "etchant_with_its_waters": {"molecules": "Cl⁻ + H₃O⁺ + 2 H₂O", "highest_filled_eV": -9.665}}, "mechanism": "binding first: the metal takes a new group, beside its waters or in place of one, and the bond breaks afterwards", "lowest_path_found": [{"point": "the reactants' complex", "molecules": "Sc₂H₁₃O₈Cl₂⁺ + Cl⁻", "free_energy_at_25_C_kJ_per_mol": {"ωB97M-V": -127.3, "PBE0-D3(BJ)": -101.8, "r²SCAN-D4": -110.5, "LC-ωPBE-D3(BJ)": -116.1, "ωB97M-V in C-PCM": -157.4}, "energy_without_thermal_terms_by_ωB97M-V_kJ_per_mol": -206.8, "centre": "Sc6", "centre's_charge": 1.22, "centre's_neighbours": [{"atoms": "Sc6–O5", "group": "OH(Sc), which leaves", "length_ang": 2.086, "bond_order": 0.47, "charge": -0.82, "hydrogen_bonds_accepted": 0}, {"atoms": "Sc6–Cl8", "group": "Cl", "length_ang": 2.477, "bond_order": 0.69, "charge": -0.57, "hydrogen_bonds_accepted": 0, "angle_from_the_leaving_atom": 164}, {"atoms": "Sc6–Cl9", "group": "Cl", "length_ang": 2.427, "bond_order": 0.76, "charge": -0.54, "hydrogen_bonds_accepted": 0, "angle_from_the_leaving_atom": 93}, {"atoms": "Sc6–O11", "group": "OH₂", "length_ang": 2.184, "bond_order": 0.34, "charge": -0.71, "hydrogen_bonds_accepted": 0, "angle_from_the_leaving_atom": 82}, {"atoms": "Sc6–O13", "group": "OH", "length_ang": 1.975, "bond_order": 0.67, "charge": -0.85, "hydrogen_bonds_accepted": 2, "angle_from_the_leaving_atom": 92}]}, {"point": "saddle 1", "what": "Between the two ends of its descents, Sc6–Cl10 forms.", "unstable_mode_per_cm": "81i", "that_mode_mostly_changes": ["Sc6–Cl10"], "free_energy_at_25_C_kJ_per_mol": {"ωB97M-V": -112.2, "PBE0-D3(BJ)": -83.7, "r²SCAN-D4": -95.9, "LC-ωPBE-D3(BJ)": -100.8, "ωB97M-V in C-PCM": -145.9}, "energy_without_thermal_terms_by_ωB97M-V_kJ_per_mol": -186.1, "centre": "Sc6", "centre's_charge": 1.15, "centre's_neighbours": [{"atoms": "Sc6–O5", "group": "OH(Sc), which leaves", "length_ang": 2.044, "bond_order": 0.52, "charge": -0.82, "hydrogen_bonds_accepted": 0}, {"atoms": "Sc6–Cl8", "group": "Cl", "length_ang": 2.431, "bond_order": 0.74, "charge": -0.54, "hydrogen_bonds_accepted": 0, "angle_from_the_leaving_atom": 154}, {"atoms": "Sc6–Cl9", "group": "Cl", "length_ang": 2.388, "bond_order": 0.83, "charge": -0.5, "hydrogen_bonds_accepted": 0, "angle_from_the_leaving_atom": 102}, {"atoms": "Sc6–Cl10", "group": "Cl", "length_ang": 3.299, "bond_order": 0.16, "charge": -0.68, "hydrogen_bonds_accepted": 3, "angle_from_the_leaving_atom": 76}, {"atoms": "Sc6–O11", "group": "OH₂", "length_ang": 2.114, "bond_order": 0.44, "charge": -0.72, "hydrogen_bonds_accepted": 0, "angle_from_the_leaving_atom": 85}, {"atoms": "Sc6–O13", "group": "OH₂", "length_ang": 2.203, "bond_order": 0.33, "charge": -0.71, "hydrogen_bonds_accepted": 0, "angle_from_the_leaving_atom": 88}]}, {"point": "intermediate 1", "what": "an intermediate with the bond whole, and a new group other than water on the metal", "molecules": "Sc₂H₁₃O₈Cl₃", "free_energy_at_25_C_kJ_per_mol": {"ωB97M-V": -153.1, "PBE0-D3(BJ)": -118.5, "r²SCAN-D4": -130.3, "LC-ωPBE-D3(BJ)": -140.8, "ωB97M-V in C-PCM": -198.2}, "energy_without_thermal_terms_by_ωB97M-V_kJ_per_mol": -222.8, "centre": "Sc6", "centre's_charge": 1.05, "centre's_neighbours": [{"atoms": "Sc6–O5", "group": "OH(Sc), which leaves", "length_ang": 2.095, "bond_order": 0.46, "charge": -0.82, "hydrogen_bonds_accepted": 0}, {"atoms": "Sc6–Cl8", "group": "Cl", "length_ang": 2.472, "bond_order": 0.7, "charge": -0.57, "hydrogen_bonds_accepted": 0, "angle_from_the_leaving_atom": 94}, {"atoms": "Sc6–Cl9", "group": "Cl", "length_ang": 2.488, "bond_order": 0.67, "charge": -0.58, "hydrogen_bonds_accepted": 0, "angle_from_the_leaving_atom": 166}, {"atoms": "Sc6–Cl10", "group": "Cl", "length_ang": 2.472, "bond_order": 0.7, "charge": -0.57, "hydrogen_bonds_accepted": 0, "angle_from_the_leaving_atom": 91}, {"atoms": "Sc6–O11", "group": "OH₂", "length_ang": 2.213, "bond_order": 0.32, "charge": -0.74, "hydrogen_bonds_accepted": 0, "angle_from_the_leaving_atom": 84}, {"atoms": "Sc6–O13", "group": "OH₂", "length_ang": 2.209, "bond_order": 0.32, "charge": -0.74, "hydrogen_bonds_accepted": 0, "angle_from_the_leaving_atom": 85}]}, {"point": "saddle 2", "what": "Between the two ends of its descents, Sc6–O5 breaks.", "unstable_mode_per_cm": "88i", "that_mode_mostly_changes": ["O5–Sc6"], "free_energy_at_25_C_kJ_per_mol": {"ωB97M-V": -91.0, "PBE0-D3(BJ)": -66.7, "r²SCAN-D4": -78.2, "LC-ωPBE-D3(BJ)": -82.3, "ωB97M-V in C-PCM": -127.0}, "energy_without_thermal_terms_by_ωB97M-V_kJ_per_mol": -158.4, "centre": "Sc6", "centre's_charge": 1.09, "centre's_neighbours": [{"atoms": "Sc6–O5", "group": "OH(Sc), which leaves", "length_ang": 3.059, "bond_order": 0.07, "charge": -0.84, "hydrogen_bonds_accepted": 1}, {"atoms": "Sc6–Cl8", "group": "Cl", "length_ang": 2.401, "bond_order": 0.83, "charge": -0.5, "hydrogen_bonds_accepted": 0, "angle_from_the_leaving_atom": 166}, {"atoms": "Sc6–Cl9", "group": "Cl", "length_ang": 2.466, "bond_order": 0.67, "charge": -0.57, "hydrogen_bonds_accepted": 0, "angle_from_the_leaving_atom": 75}, {"atoms": "Sc6–Cl10", "group": "Cl", "length_ang": 2.534, "bond_order": 0.56, "charge": -0.56, "hydrogen_bonds_accepted": 1, "angle_from_the_leaving_atom": 93}, {"atoms": "Sc6–O11", "group": "OH₂", "length_ang": 2.189, "bond_order": 0.33, "charge": -0.76, "hydrogen_bonds_accepted": 0, "angle_from_the_leaving_atom": 54}, {"atoms": "Sc6–O13", "group": "OH", "length_ang": 1.983, "bond_order": 0.67, "charge": -0.86, "hydrogen_bonds_accepted": 1, "angle_from_the_leaving_atom": 83}], "other_imaginary_modes_counted_as_real_per_cm": ["14i"]}, {"point": "the products' complex", "molecules": "ScH₆O₃Cl₃ + ScH₇O₅", "free_energy_at_25_C_kJ_per_mol": {"ωB97M-V": -115.9, "PBE0-D3(BJ)": -91.9, "r²SCAN-D4": -102.1, "LC-ωPBE-D3(BJ)": -107.6, "ωB97M-V in C-PCM": -156.3}, "energy_without_thermal_terms_by_ωB97M-V_kJ_per_mol": -176.4, "centre": "Sc6", "centre's_charge": 1.05, "centre's_neighbours": [{"atoms": "Sc6–O5", "group": "OH(Sc), which leaves", "length_ang": 4.203, "bond_order": 0, "charge": -0.86, "hydrogen_bonds_accepted": 1}, {"atoms": "Sc6–O7", "group": "OH₂", "length_ang": 2.168, "bond_order": 0.36, "charge": -0.72, "hydrogen_bonds_accepted": 0}, {"atoms": "Sc6–Cl8", "group": "Cl", "length_ang": 2.467, "bond_order": 0.7, "charge": -0.57, "hydrogen_bonds_accepted": 0}, {"atoms": "Sc6–Cl9", "group": "Cl", "length_ang": 2.466, "bond_order": 0.7, "charge": -0.57, "hydrogen_bonds_accepted": 0}, {"atoms": "Sc6–Cl10", "group": "Cl", "length_ang": 2.466, "bond_order": 0.7, "charge": -0.57, "hydrogen_bonds_accepted": 0}, {"atoms": "Sc6–O11", "group": "OH₂", "length_ang": 2.168, "bond_order": 0.36, "charge": -0.73, "hydrogen_bonds_accepted": 0}, {"atoms": "Sc6–O13", "group": "OH₂", "length_ang": 2.166, "bond_order": 0.36, "charge": -0.73, "hydrogen_bonds_accepted": 0}], "imaginary_modes_counted_as_real_per_cm": ["4i"]}], "barrier": {"at_25_C_kJ_per_mol": {"ωB97M-V": 62.1, "PBE0-D3(BJ)": 51.9, "r²SCAN-D4": 52.1, "LC-ωPBE-D3(BJ)": 58.5, "ωB97M-V in C-PCM": 71.2}, "range_over_the_methods_kJ_per_mol": 19.3, "that_range_as_percent_of_ωB97M-V's_barrier": 31, "by_ωB97M-V_it_runs": "from intermediate 1 to saddle 2", "its_parts_by_ωB97M-V_kJ_per_mol": {"energy_in_a_vacuum": -1.1, "the_continuum": 65.5, "zero_point_energy": -2.8, "thermal_enthalpy": -1.9, "minus_T_times_entropy": 2.4}, "the_same_rise_by_the_structures'_B3LYP-D4_kJ_per_mol": 56.6}, "rates": [{"celsius": 25, "barrier_by_ωB97M-V_kJ_per_mol": 62.1, "log10_of_the_rate_per_second_with_1_mol_per_L_of_etchant_with_its_parts_together": {"ωB97M-V": 1.9, "PBE0-D3(BJ)": 3.7, "r²SCAN-D4": 3.7, "LC-ωPBE-D3(BJ)": 2.5, "ωB97M-V in C-PCM": 0.3}}, {"celsius": 80, "barrier_by_ωB97M-V_kJ_per_mol": 62.6, "log10_of_the_rate_per_second_with_1_mol_per_L_of_etchant_with_its_parts_together": {"ωB97M-V": 3.6, "PBE0-D3(BJ)": 5.1, "r²SCAN-D4": 5.1, "LC-ωPBE-D3(BJ)": 4.1, "ωB97M-V in C-PCM": 2.3}}], "another_path": {"mechanism": "binding first: the metal takes a new group, beside its waters or in place of one, and the bond breaks afterwards", "points": ["the reactants' complex", "saddle 1", "intermediate 1", {"point": "saddle 3", "what": "Between the two ends of its descents, H23 moves from O12 to O5.", "unstable_mode_per_cm": "894i", "that_mode_mostly_changes": ["O12–H23", "O5–H23"], "free_energy_at_25_C_kJ_per_mol": {"ωB97M-V": -90.6, "PBE0-D3(BJ)": -65.4, "r²SCAN-D4": -78.8, "LC-ωPBE-D3(BJ)": -84.3, "ωB97M-V in C-PCM": -127.0}, "energy_without_thermal_terms_by_ωB97M-V_kJ_per_mol": -149.7, "centre": "Sc6", "centre's_charge": 1.06, "centre's_neighbours": [{"atoms": "Sc6–O5", "group": "OH₂(Sc), which leaves", "length_ang": 2.188, "bond_order": 0.33, "charge": -0.76, "hydrogen_bonds_accepted": 0}, {"atoms": "Sc6–Cl8", "group": "Cl", "length_ang": 2.468, "bond_order": 0.71, "charge": -0.56, "hydrogen_bonds_accepted": 0, "angle_from_the_leaving_atom": 176}, {"atoms": "Sc6–Cl9", "group": "Cl", "length_ang": 2.564, "bond_order": 0.52, "charge": -0.57, "hydrogen_bonds_accepted": 1, "angle_from_the_leaving_atom": 86}, {"atoms": "Sc6–Cl10", "group": "Cl", "length_ang": 2.486, "bond_order": 0.65, "charge": -0.59, "hydrogen_bonds_accepted": 0, "angle_from_the_leaving_atom": 88}, {"atoms": "Sc6–O11", "group": "OH₂", "length_ang": 2.276, "bond_order": 0.28, "charge": -0.71, "hydrogen_bonds_accepted": 0, "angle_from_the_leaving_atom": 84}, {"atoms": "Sc6–O13", "group": "OH", "length_ang": 1.993, "bond_order": 0.67, "charge": -0.83, "hydrogen_bonds_accepted": 1, "angle_from_the_leaving_atom": 87}], "other_changing_bonds": [{"atoms": "O5–H23", "length_ang": 1.166, "bond_order": 0.44}, {"atoms": "O12–H23", "length_ang": 1.267, "bond_order": 0.36}]}, {"point": "intermediate 2", "what": "an intermediate with the bond whole, and a new group other than water on the metal", "molecules": "Sc₂H₁₃O₈Cl₃", "free_energy_at_25_C_kJ_per_mol": {"ωB97M-V": -107.8, "PBE0-D3(BJ)": -79.4, "r²SCAN-D4": -91.1, "LC-ωPBE-D3(BJ)": -97.6, "ωB97M-V in C-PCM": -136.7}, "energy_without_thermal_terms_by_ωB97M-V_kJ_per_mol": -173.5, "centre": "Sc6", "centre's_charge": 1.06, "centre's_neighbours": [{"atoms": "Sc6–O5", "group": "OH₂(Sc), which leaves", "length_ang": 2.416, "bond_order": 0.18, "charge": -0.67, "hydrogen_bonds_accepted": 0}, {"atoms": "Sc6–Cl8", "group": "Cl", "length_ang": 2.424, "bond_order": 0.79, "charge": -0.52, "hydrogen_bonds_accepted": 0, "angle_from_the_leaving_atom": 173}, {"atoms": "Sc6–Cl9", "group": "Cl", "length_ang": 2.47, "bond_order": 0.69, "charge": -0.57, "hydrogen_bonds_accepted": 0, "angle_from_the_leaving_atom": 84}, {"atoms": "Sc6–Cl10", "group": "Cl", "length_ang": 2.552, "bond_order": 0.57, "charge": -0.61, "hydrogen_bonds_accepted": 0, "angle_from_the_leaving_atom": 76}, {"atoms": "Sc6–O11", "group": "OH", "length_ang": 2.017, "bond_order": 0.6, "charge": -0.86, "hydrogen_bonds_accepted": 1, "angle_from_the_leaving_atom": 85}, {"atoms": "Sc6–O13", "group": "OH₂", "length_ang": 2.183, "bond_order": 0.34, "charge": -0.74, "hydrogen_bonds_accepted": 0, "angle_from_the_leaving_atom": 83}]}, {"point": "saddle 4", "what": "Between the two ends of its descents, Sc6–O5 breaks.", "unstable_mode_per_cm": "52i", "that_mode_mostly_changes": ["O5–Sc6"], "free_energy_at_25_C_kJ_per_mol": {"ωB97M-V": -94.5, "PBE0-D3(BJ)": -69.6, "r²SCAN-D4": -81.2, "LC-ωPBE-D3(BJ)": -85.9, "ωB97M-V in C-PCM": -129.5}, "energy_without_thermal_terms_by_ωB97M-V_kJ_per_mol": -161.7, "centre": "Sc6", "centre's_charge": 1.07, "centre's_neighbours": [{"atoms": "Sc6–O5", "group": "OH₂(Sc), which leaves", "length_ang": 3.119, "bond_order": 0.05, "charge": -0.69, "hydrogen_bonds_accepted": 0}, {"atoms": "Sc6–Cl8", "group": "Cl", "length_ang": 2.397, "bond_order": 0.82, "charge": -0.51, "hydrogen_bonds_accepted": 0, "angle_from_the_leaving_atom": 171}, {"atoms": "Sc6–Cl9", "group": "Cl", "length_ang": 2.503, "bond_order": 0.6, "charge": -0.56, "hydrogen_bonds_accepted": 1, "angle_from_the_leaving_atom": 66}, {"atoms": "Sc6–Cl10", "group": "Cl", "length_ang": 2.454, "bond_order": 0.72, "charge": -0.56, "hydrogen_bonds_accepted": 0, "angle_from_the_leaving_atom": 87}, {"atoms": "Sc6–O11", "group": "OH₂", "length_ang": 2.182, "bond_order": 0.34, "charge": -0.74, "hydrogen_bonds_accepted": 0, "angle_from_the_leaving_atom": 80}, {"atoms": "Sc6–O13", "group": "OH", "length_ang": 1.998, "bond_order": 0.63, "charge": -0.86, "hydrogen_bonds_accepted": 1, "angle_from_the_leaving_atom": 77}]}, "the products' complex"], "barrier_at_25_C_kJ_per_mol": {"ωB97M-V": 62.5, "PBE0-D3(BJ)": 53.1, "r²SCAN-D4": 51.5, "LC-ωPBE-D3(BJ)": 56.5, "ωB97M-V in C-PCM": 71.3}}, "net_reaction": {"about": "That bond's reaction with the neutral reagent, between separate molecules in the continuum with no explicit water, each at 1 mol/L but for water, which is pure. The form of [OH][Sc]([OH])(<-[OH2])[O][Sc](<-[OH2])([Cl])[Cl] that is used has OH(Sc) and OH(Sc)(Sc) in place of the named form's O(Sc)(Sc) and OH₂(Sc), since none was found that is clearly lower by ωB97M-V. Against eight measured equilibria, ωB97M-V's net reactions are 28 kJ/mol (109%) too favourable for the four in which HF replaces a borate's OH, and 6 (47%) off on average for the rest.", "smiles": "Cl + [OH][Sc]([OH])(<-[OH2])[O][Sc](<-[OH2])([Cl])[Cl] >> [OH2]->[Sc]([Cl])([Cl])[Cl] + [OH][Sc]([OH])([OH])<-[OH2]", "free_energy_at_25_C_kJ_per_mol": {"ωB97M-V": -4.7, "PBE0-D3(BJ)": -4.1, "r²SCAN-D4": -4.5, "LC-ωPBE-D3(BJ)": 1.6, "CCSD(T)": -7.3, "ωB97M-V in C-PCM": 4.1}, "energy_without_thermal_terms_by_ωB97M-V_kJ_per_mol": 8.4}, "other_saddles_or_held_points": {"about": "These are the structures' own B3LYP-D4 energies, with no thermal terms, above the reactants' complex. None is on the paths above.", "list": [{"between": ["the reactants' complex", "intermediate 2"], "is_a_saddle": true, "energy_kJ_per_mol": 61.1, "changing_bonds_ang": ["Sc–Cl 3.41"]}]}, "starts_in_the_search": 10859, "series": ["MCl₂(H₂O)–OM(OH)₂(H₂O), in which what changes is the element M", "ScCl₂(H₂O)–OSc(OH)₂(H₂O) with each etchant"], "structures_ang": {"the separate cluster": ["O -2.314 0.552 -1.562", "Sc -1.443 -0.101 0.030", "O -0.440 1.505 1.011", "O -2.602 -1.043 1.239", "O 0.221 -1.228 -0.477", "Sc 2.144 -0.609 -0.476", "O 2.006 1.182 0.260", "Cl 3.075 -0.591 -2.668", "Cl 3.469 -2.011 0.927", "H -3.258 0.602 -1.764", "H 0.554 1.505 0.791", "H 0.056 -2.152 -0.730", "H -3.563 -1.149 1.247", "H -0.527 1.613 1.972", "H 2.623 1.925 0.199"], "the reactants' complex": ["O 2.015 -1.789 -1.690", "Sc 0.556 -0.692 -1.116", "O -1.219 0.692 -0.809", "O -0.901 -2.304 -0.807", "O 0.798 -0.623 0.943", "Sc 0.614 0.967 2.280", "O -0.168 -0.530 -3.209", "Cl -0.045 2.436 4.161", "Cl 2.961 0.875 2.891", "Cl -3.226 -1.129 0.816", "O -1.177 -0.125 2.885", "O 1.578 1.245 -1.272", "O 0.329 2.263 0.816", "H 2.476 -2.192 -2.435", "H -1.949 0.247 -0.318", "H -1.205 -2.818 -1.572", "H -1.713 -2.056 -0.290", "H 1.061 -1.466 1.343", "H 0.452 -0.612 -3.951", "H 2.547 1.230 -1.237", "H -1.724 0.273 3.582", "H -1.809 -0.500 2.213", "H 0.196 3.212 0.960", "H -0.906 1.420 -0.218", "H 1.265 1.818 -0.512", "H -0.806 0.158 -3.456"], "saddle 1": ["O 2.675 -1.101 -1.347", "Sc 0.948 -0.229 -1.155", "O -1.142 0.677 -1.392", "O -0.330 -2.100 -1.104", "O 0.687 -0.429 0.929", "Sc -0.366 0.670 2.293", "O 0.722 -0.304 -3.372", "Cl -2.296 1.917 3.084", "Cl 1.239 0.994 4.030", "Cl -2.689 -1.037 0.688", "O 0.138 2.326 1.079", "O 1.431 1.742 -0.988", "O -1.022 -1.224 3.208", "H 3.260 -1.302 -2.089", "H -1.784 0.256 -0.772", "H -0.659 -2.447 -1.949", "H -1.127 -1.973 -0.535", "H 0.876 -1.329 1.239", "H 1.208 -0.968 -3.887", "H 2.366 1.985 -0.926", "H -0.404 3.121 0.979", "H 0.704 2.179 0.208", "H -1.746 -1.560 2.632", "H -1.182 1.627 -1.199", "H -1.348 -1.252 4.122", "H -0.159 -0.237 -3.775"], "intermediate 1": ["O -0.739 2.607 0.807", "Sc -0.338 0.380 0.973", "O 1.332 1.192 2.259", "O -2.037 -0.081 0.009", "O 0.844 0.585 -0.716", "Sc 1.088 -0.622 -2.411", "O -1.465 0.633 2.885", "Cl 0.670 1.234 -3.989", "Cl 1.034 -2.456 -4.092", "Cl 3.538 -0.299 -2.355", "O 1.257 -2.257 -0.930", "O 0.282 -1.488 1.332", "O -1.088 -0.956 -2.229", "H -1.491 2.982 1.293", "H 1.639 2.102 2.111", "H -2.723 0.583 -0.148", "H -1.530 -0.636 -1.367", "H 1.504 1.294 -0.674", "H -0.993 0.614 3.733", "H -0.231 -2.141 1.829", "H 0.864 -2.044 -0.014", "H 0.917 -3.125 -1.193", "H -0.785 2.986 -0.086", "H 2.134 0.652 2.348", "H -1.403 -1.858 -2.392", "H -2.279 0.120 3.016"], "saddle 2": ["O -1.864 -0.767 -2.364", "Sc -1.355 -0.013 -0.327", "O -2.887 -1.491 0.439", "O -0.798 0.174 1.746", "O 0.253 1.045 -0.895", "Sc 2.792 0.903 0.807", "O -0.140 -1.897 -0.355", "Cl 5.039 1.022 1.643", "Cl 2.627 3.257 0.089", "Cl 2.596 -1.605 1.108", "O 2.645 0.404 -1.320", "O -2.760 1.324 -0.433", "O 1.507 1.161 2.294", "H -2.323 -0.149 -2.956", "H -2.589 -2.297 0.889", "H 0.116 0.550 2.007", "H -1.061 -0.474 2.415", "H 0.230 2.013 -0.920", "H 0.741 -1.848 0.089", "H -3.722 1.288 -0.502", "H 2.773 -0.528 -1.555", "H 1.637 0.596 -1.374", "H -1.174 -1.189 -2.902", "H -3.637 -1.157 0.957", "H 1.355 2.068 2.600", "H 0.001 -2.391 -1.178"], "the products' complex": ["O 0.072 1.840 0.497", "Sc 1.456 0.430 0.743", "O 3.644 0.528 0.708", "O 1.947 1.387 2.714", "O 1.556 -0.154 -1.169", "Sc -2.589 -0.800 -1.429", "O -1.940 -1.109 0.617", "Cl -3.098 -3.183 -1.811", "Cl -3.142 -0.032 -3.706", "Cl -4.748 -0.203 -0.397", "O -1.744 1.182 -1.182", "O 0.492 -1.144 1.464", "O -0.558 -1.364 -1.928", "H -0.257 2.382 1.228", "H 4.233 0.977 1.335", "H 2.606 0.988 3.305", "H 1.205 1.650 3.283", "H 2.003 0.333 -1.875", "H -0.978 -1.146 0.955", "H 0.860 -2.039 1.433", "H -1.031 1.456 -0.498", "H -1.626 1.740 -1.965", "H 0.296 -0.864 -1.647", "H 4.182 0.266 -0.056", "H -0.341 -2.307 -1.973", "H -2.500 -0.816 1.351"], "saddle 3": ["O -0.596 -2.973 0.276", "Sc -1.409 -1.124 -0.620", "O -2.822 -2.041 -1.468", "O 0.251 -1.273 -2.028", "O 0.247 -0.051 0.800", "Sc 1.340 1.836 0.616", "O -1.747 0.825 -1.413", "Cl 2.720 3.867 0.371", "Cl 2.486 0.747 -1.403", "Cl 0.623 2.380 2.933", "O 2.998 0.710 1.695", "O -2.029 -0.453 1.273", "O -0.241 2.544 -0.371", "H -1.215 -3.625 0.645", "H -3.572 -2.595 -1.705", "H 0.639 -2.145 -2.205", "H 1.010 -0.655 -1.859", "H 0.793 -0.716 1.248", "H -1.790 0.940 -2.374", "H -2.639 0.296 1.340", "H 3.817 0.496 1.220", "H 3.264 1.008 2.579", "H -0.815 -0.088 1.280", "H 0.167 -2.953 0.877", "H -0.333 3.456 -0.678", "H -1.147 1.586 -1.031"], "intermediate 2": ["O 0.684 -1.874 -0.648", "Sc -1.084 -0.964 -0.461", "O -2.715 0.611 -0.300", "O -1.294 -0.425 -2.607", "O 0.160 1.041 -0.419", "Sc 2.109 1.455 0.946", "O -1.005 -0.688 1.664", "Cl 4.220 1.835 2.075", "Cl 1.034 3.637 1.374", "Cl 2.864 2.097 -1.405", "O 1.058 0.560 2.417", "O -2.301 -2.462 -0.560", "O 2.628 -0.580 0.351", "H 1.865 -1.146 -0.052", "H -3.338 0.724 -1.035", "H -1.474 -1.144 -3.235", "H -0.630 0.142 -3.033", "H -0.467 1.767 -0.241", "H -1.157 -1.455 2.236", "H -3.267 -2.482 -0.535", "H 0.557 1.259 -1.287", "H 0.809 1.119 3.168", "H 0.788 -2.836 -0.665", "H -3.246 0.646 0.512", "H 3.365 -0.645 -0.276", "H -0.161 -0.194 2.019"], "saddle 4": ["O 0.619 -1.688 -0.569", "Sc -1.297 -0.739 -0.312", "O -3.078 0.558 -0.649", "O -1.222 -0.643 -2.582", "O -0.178 1.195 -0.569", "Sc 2.469 1.306 1.078", "O -1.129 -0.380 1.652", "Cl 4.285 1.418 2.639", "Cl 0.771 3.015 1.757", "Cl 3.358 2.734 -0.709", "O 1.291 -0.016 2.354", "O -2.377 -2.356 -0.302", "O 2.710 -0.329 -0.044", "H 1.481 -1.165 -0.355", "H -3.931 0.273 -0.284", "H -0.351 -0.692 -3.008", "H -1.698 0.072 -3.035", "H -0.200 1.917 0.095", "H -1.656 -0.859 2.307", "H -2.794 -2.827 -1.036", "H -0.036 1.614 -1.431", "H 0.299 -0.165 2.112", "H 0.745 -2.598 -0.263", "H -3.001 1.505 -0.449", "H 3.247 -0.243 -0.846", "H 1.672 -0.903 2.449"]}, "run_times": ["search by a learned potential (OrbMol-v2) plus a model of solvation (26 atoms): 635 s on 32 vCPUs (AMD EPYC).", "convergence of saddles, with the descents to their ends, by B3LYP-D4 in C-PCM water, in PySCF, 6 runs (26 atoms): 993 to 1,668 s each on 16 vCPUs (AMD EPYC, Intel Xeon).", "relaxation of the lowest candidates by B3LYP-D4 in C-PCM water, in PySCF, 5 runs (26 atoms): 76 to 1,150 s each on 16 vCPUs (AMD EPYC, Intel Xeon).", "search by a learned potential (OrbMol-v2) plus a model of solvation, 8 runs (11 to 26 atoms): 83 to 1,509 s each on 16 vCPUs (AMD EPYC, Intel Xeon).", "vibrations by B3LYP-D4 in C-PCM water, in PySCF, 8 runs (26 atoms): 825 to 1,500 s each on 32 vCPUs (AMD EPYC, Intel Xeon).", "def2-TZVPD single points in PySCF, in four functionals in SMD water, and in ωB97M-V also in C-PCM and a vacuum, 9 runs (26 atoms): 832 to 1,260 s each on 8 vCPUs (AMD EPYC, Intel Xeon).", "relaxation of the lowest candidates by B3LYP-D4 in C-PCM water, in PySCF, 2 runs (15 atoms): 327 to 522 s each on 8 vCPUs (AMD EPYC, Intel Xeon).", "vibrations by B3LYP-D4 in C-PCM water, in PySCF, 2 runs (15 atoms): 356 to 399 s each on 16 vCPUs (Intel Xeon).", "def2-TZVPD single points in PySCF, in four functionals in SMD water, and in ωB97M-V also in C-PCM and a vacuum, 6 runs (2 to 15 atoms): 9 to 626 s each on 4 vCPUs (AMD EPYC, Intel Xeon).", "relaxation of the lowest candidates by B3LYP-D4 in C-PCM water, in PySCF, 5 runs (2 to 11 atoms): 16 to 324 s each on 4 vCPUs (AMD EPYC, Intel Xeon).", "vibrations by B3LYP-D4 in C-PCM water, in PySCF, 4 runs (2 to 11 atoms): 7 to 170 s each on 4 vCPUs (AMD EPYC).", "search by a learned potential (OrbMol-v2) plus a model of solvation, 3 runs (2 to 10 atoms): 9 to 258 s each on 4 vCPUs (AMD EPYC)."]}